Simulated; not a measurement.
{"formula": "LaOS", "space_group": "I4/mmm", "property": "orbital make-up of the electronic states", "method": {"name": "r²SCAN, with Löwdin's projections of the states", "program": "our DFT code", "known_error": "In our tests on 61 crystals, our DFT code and VASP agreed within 0.05 eV on a centre and 1 point on a share nine times in ten, but another choice of orbitals often changes a share by 10 to 60% of itself, and typically moves a centre by 0.1 eV, or by 0.3 for an early metal's d and 0.7 for a metal's p."}, "notes": ["Our DFT code projects the states on free atoms' orbitals, made orthogonal by Löwdin's method, and our own script averages over energy, so counts and shares are approximate.", "A shell's centre is the mean energy of the middle 80% of its filled states, over all its element's atoms, and its marks are the means around their 10% and 90% points. Its count includes its share of the bonds, so a formally empty shell has one too.", "What a shell has below the lowest energy that is counted, as in the 2s bands of N, O and F, is left out, so its count can be short.", "Energies are from the valence-band top, and states are counted down to −12 eV. A shell may have gaps between its marks, so its centre is a mean and needn't be a level. Weight in a distant band can pull a mark far out, and the centre too.", "The shares of the highest filled and the lowest empty state are means over any states that are degenerate with them. Those within 0.3 eV can differ, since a flatter band nearby can outweigh that state.", "The rest of the states lies in shells that aren't named, such as most elements' outer s, or in no orbital, as between the atoms. Most metals' empty p shells aren't projected on, so their neighbours' counts and shares take in part of that weight.", "The d shell of La is wide enough to take in part of the neighbours' states, so its weight in the filled states can be too high.", "The f shell of La is empty in the free atom, so its count is mixed in from other states, and its weight in the filled states depends much on the projection.", "r²SCAN puts the empty f levels of La too low, so their share of the lowest empty states can be too high.", "The remaining notes are on the crystal's structure and ground state.", "The gap in r²SCAN is typically 20 to 30% too narrow, by our tests."], "caution": "The crystal's structure or ground state is in some doubt; see the notes after the results.", "values": {"filled_shells": {"La 5d": {"electrons_per_atom": 1.3, "centre_eV": -3.31, "lower_mark_eV": -5.2, "upper_mark_eV": -1.5}, "La 4f": {"electrons_per_atom": 0.2, "centre_eV": -2.39, "lower_mark_eV": -3.6, "upper_mark_eV": -0.8}, "O 2p": {"electrons_per_atom": 4.7, "centre_eV": -2.89, "lower_mark_eV": -3.7, "upper_mark_eV": -1.9}, "S 3p": {"electrons_per_atom": 4.4, "centre_eV": -2.69, "lower_mark_eV": -4.8, "upper_mark_eV": -0.6}}, "shares_within_0.3_eV_of_the_valence_band_top_percent": {"S 3p": 82, "O 2p": 10, "La 5d": 3, "La 4f": 2, "the rest": 3}, "shares_within_0.3_eV_of_the_conduction_band_bottom_percent": {"S 3p": 45, "La 5d": 21, "La 4f": 9, "O 2p": 7, "the rest": 19}, "shares_of_the_highest_filled_state_percent": {"S 3p": 82, "O 2p": 13, "La 5d": 2, "La 4f": 1, "the rest": 2}, "shares_of_the_lowest_empty_state_percent": {"S 3p": 49, "La 5d": 15, "La 4f": 6, "the rest": 30}}, "structure": {"cell": {"a": 4.055, "c": 15.046}, "sites": [["La", "4e", 0, 0, 0.1666], ["O", "4d", 0, 0.5, 0.25], ["S", "4e", 0, 0, 0.4302]], "relaxed_in": "r²SCAN", "starting_structure": "a calculated one from the Alexandria database"}, "ground_state": {"method": "r²SCAN", "program": "our DFT code", "energy_above_hull_meV_per_atom": 38, "magnetic_order": "none"}, "notes_on_the_results": {"notes": ["The remaining notes are on the crystal's structure and ground state.", "The crystal lies 38 meV per atom above another structure of this formula, one from the Materials Project in space group Cmce."]}, "run_times": {"this_property": ["Our DFT code, r²SCAN single point with density of states (6 atoms, 7×7×7 k-mesh, 14×14×14 k-mesh for the density of states): 7 s on 16 vCPUs (AMD EPYC)."]}}